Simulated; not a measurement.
{"formula": "Ba5Nb4O15", "space_group": "P-3m1", "property": "effective masses", "method": {"name": "r²SCAN without spin–orbit coupling or phonons, as the bare bands' conductivity masses, averaged over each edge's carriers at 300 K", "program": "The DFT code and BoltzTraP2 26.3.1"}, "notes": ["A carrier's mass is the harmonic mean over directions.", "The distance to the next band is the least at one k-point, among the states within 0.1 eV of the edge.", "The remaining notes are on the crystal's structure and ground state.", "In a wide-gap oxide of Ti, V, Nb, Ta, Mo or W, the gap in r²SCAN is typically 0 to 15% below the measured edge of absorption, by our tests."], "caution": "Some of these results are doubtful; see the notes after them.", "values": {"electron_mass_mₑ": 1.6, "electron_masses_by_direction_mₑ": {"in the ab plane": 1.1, "along c": 15}, "electron_density_of_states_mass_mₑ": 1.7, "effective_density_of_conduction_states_at_300_K_per_cm3": 5.6e+19, "conduction_bottom_at": "Γ", "distance_to_the_next_conduction_band_eV": 0.04, "hole_mass_mₑ": 5.3, "hole_masses_by_direction_mₑ": {"in the ab plane": 3.8, "along c": 22}, "hole_density_of_states_mass_mₑ": 9.1, "effective_density_of_valence_states_at_300_K_per_cm3": 6.9e+20, "valence_top_at": "A", "distance_to_the_next_valence_band_eV": 0.0}, "structure": {"cell": {"a": 5.811, "c": 11.821}, "sites": [["Ba", "1a", 0, 0, 0], ["Ba", "2d", "1/3", "2/3", 0.2083], ["Ba", "2d", "1/3", "2/3", 0.5708], ["Nb", "2c", 0, 0, 0.317], ["Nb", "2d", "1/3", "2/3", 0.8948], ["O", "3e", 0.5, 0, 0], ["O", "6i", 0.1634, 0.8366, 0.3871], ["O", "6i", 0.1696, 0.8304, 0.8082]], "relaxed_in": "r²SCAN", "starting_structure": "a measured one from the Crystallography Open Database"}, "ground_state": {"method": "r²SCAN", "program": "dft", "energy_above_hull_meV_per_atom": 0, "magnetic_order": "none"}, "notes_on_the_results": {"on_the_method": {"known_error": "We have no test on bands as narrow as its holes', whose masses depend strongly on the functional, and whose real carriers often hop as small polarons, while in our tests the electrons' masses of 12 semiconductors were 8% off HSE06's."}}, "run_times": {"this_property": ["r²SCAN single point with band energies, 5 runs (24 atoms, 36 k-points): from 16 s (bands at 28 k-points) to 53 s (bands at 320 k-points) on 16 vCPUs, summing to 2.6 min.", "BoltzTraP2, band interpolation and Boltzmann transport (24 atoms, 11 bands, 270 irreducible k-points): 6 s on 4 vCPUs (AMD EPYC).", "Together these used 42 vCPU-minutes."]}}